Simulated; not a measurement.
{"formula": "LaTiGe", "space_group": "P4/nmm", "property": "vacancy", "of": {"defect": "Ge vacancy", "charge": 0}, "method": {"name": "r²SCAN supercell, relaxed in a fixed cell", "program": "dft", "known_error": "In 25 pure metals the vacancy's energy was 0.3 eV from the measured one on average and up to 1.1 eV off; no alloy or metallic compound was checked, and of magnetic compounds only two oxides, whose O vacancies were 0.3 and 0.9 eV too high."}, "notes": ["It is in an antiferromagnetic supercell of 48 atoms that repeats every 10.2 Å.", "In the compound the chemical potential of Ge is at most its element's, and wherever it is lower, the vacancy costs less by as much.", "The remaining notes are on the crystal's structure and ground state.", "r²SCAN can give a metal moments that are too large, or that the real one lacks, and can choose the wrong order."], "caution": "The crystal's structure or ground state is in some doubt; see the notes after the results.", "structure": {"origin_choice": 2, "cell": {"a": 4.154, "c": 8.293}, "sites": [["La", "2c", 0.25, 0.25, 0.3486], ["Ti", "2a", 0.75, 0.25, 0], ["Ge", "2c", 0.25, 0.25, 0.7882]], "relaxed_in": "r²SCAN", "starting_structure": "a calculated one from the Materials Project"}, "values": {"formation_energy_with_its_atom_put_in_its_element_eV": 3.57, "the_same_with_no_atom_moved_eV": 3.63, "element_as": "Ge (space group Fd-3m)", "change_of_net_moment_muB": 0.1}, "ground_state": {"method": "r²SCAN", "program": "dft", "energy_above_hull_meV_per_atom": 6, "magnetic_order": "antiferromagnetic"}, "notes_on_the_results": {"notes": ["A magnetic order or a slight distortion makes its Ge atoms unlike, and this is the cheapest that was calculated.", "Relaxing moves the nearest atoms: 4 Ti by 0.02 Å inwards; 4 La by 0.01 Å inwards.", "A learned potential (PET-OMat) gave DFT its first guesses, and found no other low minimum by pushing the atoms around this vacancy. Also relaxed: another Ge, 0.03 eV higher (its largest move is La's 0.09 Å).", "The remaining notes are on the crystal's structure and ground state.", "In its magnetic order, a distortion shifts atoms by up to 0.04 Å, which is averaged out in the structure that is given."]}, "run_times": {"this_property": ["The learned potential PET-OMat, relaxations of a supercell with a vacancy (47 atoms, 2 defect positions): 40 s on 16 vCPUs (AMD EPYC).", "r²SCAN relaxation in a fixed cell, 3 runs (16 k-points, spin-polarised): from 97 s (48 atoms, 4 steps) to 2.3 min (47 atoms, 5 steps) on 16 vCPUs (AMD EPYC), summing to 6.0 min.", "r²SCAN single point, 6 runs (spin-polarised): from 18 s (24 atoms, 32 k-points) to 13 min (47 atoms, 128 k-points) on 16 vCPUs (AMD EPYC), summing to 26 min.", "Together these used 8.6 vCPU-hours.", "Its runs, timed or not, include those on the perfect crystal, but not any shared ones behind its element's energy."]}}